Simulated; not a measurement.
{"formula": "P2Se5", "space_group": "P2_1/c", "property": "relaxed structure and ground state", "method": {"name": "r²SCAN+D3", "program": "dft", "in_general": "The crystal is relaxed with density functional theory in a plane-wave PAW code, using r²SCAN+D3, with spin. That is r²SCAN, a meta-GGA functional, with the D3(BJ) correction for dispersion forces. DFT starts from a learned potential's guess (PET-MAD or PET-OMat) where that lies near the starting structure, and from the starting structure too where the guess goes far. A few collinear magnetic orders are tried wherever a moment survives, and the relaxation keeps the starting symmetry unless such an order lowers it. All this is at 0 K, for perfectly ordered crystals, without zero-point energy, spin–orbit coupling or a Hubbard U. D3 adds an attraction between pairs of atoms, whose strength goes by their elements and their numbers of neighbours. It is used with Becke–Johnson damping and without its three-body term. D4 has one, but its pair terms differ too, since they depend on charges and have other fitted numbers. In the binding between layers, chains or molecules, that difference outweighed the triples in about half of 38 crystals that we compared. For some elements the pairs' strength can change abruptly with the number of neighbours, which put steps of up to 75 meV per atom in the energies of their measured crystals as we scaled the cells. Such steps turned up with Cr, Mn, Fe, Co, Ni, Ge, Mo, Tc, Ru, Pd, In, Sn, W, Re, Tl and Pb, though seldom with some of them."}, "values": {"volume_Å3_per_atom": 26.81, "density_g_per_cm3": 4.04, "formation_energy_eV_per_atom": -0.025, "band_gap_eV": 1.37, "least_direct_gap_eV": 1.37, "magnetic_order": "none"}, "structure": {"cell": {"a": 6.958, "b": 20.425, "c": 5.778, "beta": 113.9}, "sites": [["P", "4e", 0.2224, 0.0474, 0.299], ["P", "4e", 0.2289, 0.166, 0.7109], ["Se", "4e", 0.0561, 0.6918, 0.1426], ["Se", "4e", 0.0666, 0.6056, 0.4316], ["Se", "4e", 0.2302, 0.0551, 0.6922], ["Se", "4e", 0.4911, 0.6914, 0.8737], ["Se", "4e", 0.4895, 0.605, 0.1578]], "relaxed_in": "r²SCAN+D3", "starting_structure": "a measured one from the Crystallography Open Database", "before_relaxation": {"space_group": "P2_1/c", "cell": {"a": 6.944, "b": 20.42, "c": 5.836, "beta": 114.15}, "sites": [["P", "4e", 0.2165, 0.0462, 0.2966], ["P", "4e", 0.2263, 0.1668, 0.6957], ["Se", "4e", 0.0584, 0.6918, 0.1571], ["Se", "4e", 0.0705, 0.6048, 0.4359], ["Se", "4e", 0.2267, 0.0569, 0.6822], ["Se", "4e", 0.495, 0.6908, 0.8925], ["Se", "4e", 0.4959, 0.6034, 0.1653]]}}, "measured": ["Measured at 295 K: a = 6.944 Å, b = 20.420 Å, c = 5.836 Å and β = 114.15° (Blachnik et al., Acta Crystallographica C, 1994; COD 2009739). The relaxed volume is 0.6% smaller. In the measured cell, the relaxed fractional coordinates put every atom within 0.11 Å of its measured place."], "notes_on_the_results": {"notes": ["Relaxed P₂Se₅: space group P2_1/c, 28 atoms in the primitive cell, 26.81 Å³ per atom, 4.04 g/cm³", "Neighbours: P1 and P2 have 3 Se at 2.25 to 2.27 Å. Se1, Se2, Se4 and Se5 have 1 P at 2.25 to 2.26 Å and 1 Se at 2.41 Å (P–Se–Se 102 to 103°). Se3 has 2 P at 2.26 and 2.27 Å (97° apart).", "The strongest bonds, judged by their lengths, form separate P₂Se₅ groups, and the shortest contact between those is Se–Se at 3.47 Å.", "Formation energy: −0.025 eV per atom, from black P (space group Cmce; measured enthalpies usually start from red P or else from white P, which lies higher) and trigonal Se (space group P3_121).", "Magnetism: no moments survive from a start with parallel spins.", "Band gap (r²SCAN+D3): 1.37 eV, direct, at a point near k = (0, 0, 0.45). Here k is in the reciprocal axes of the conventional cell."]}, "run_times": {"this_calculation": ["r²SCAN+D3 single point (28 atoms, 12 k-points, spin-polarised): 10 s on 16 vCPUs (AMD EPYC).", "r²SCAN+D3 relaxation, 2 runs (28 atoms): 22 s (12 k-points, 10 steps) and 62 s (54 k-points, 2 steps) on 16 vCPUs (AMD EPYC).", "r²SCAN+D3 single point with band energies, 4 runs (28 atoms, 16 k-points): from 14 s (bands at 23 k-points) to 30 s (bands at 53 k-points) on 16 vCPUs, summing to 86 s.", "s-dftd3, D3 dispersion energies at several volumes (28 atoms): 1 s on 4 vCPUs (AMD EPYC).", "Together these used 48 vCPU-minutes."]}}